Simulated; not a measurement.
{"title": "Diffusion of Rh through NbC, by C vacancies", "series": ["Guests in NbC, on the C site", "Rh in conducting carbides, on a non-metal's site"], "method": "Plane-wave PAW DFT in our DFT code, in a neutral periodic cell of the ideal crystal, of fixed size, at 0 K, with no zero-point energy or spin–orbit coupling. The learned potential PET-OMat-S 1.0 proposed starting structures, and gives none of the values. r²SCAN relaxed them with quicker settings: a 2×2×2 k-mesh, a smearing of 0.2 eV, coarser grids, larger cores for a host's late metals, and plane waves that fade out around 390 eV. r²SCAN's energies are single points at those structures, on a 5×5×5 mesh (interpolated from a coarser one) with that cutoff at 450 eV and a search for lower electronic and magnetic states, and are extrapolated from a smearing of 0.1 eV to none. PBEsol, RPBE and optB86b-vdW gave single points on the coarse mesh, with spin only where r²SCAN has moments and with those structures stretched to each one's own lattice, and take r²SCAN's correction for the mesh.", "search": "The potential found 6 forms and tried 50 paths between them. r²SCAN then made 7 relaxations, screened the saddles that could matter by single points, and made 3 climbing-image elastic bands, from bent starts. No saddle's vibrations were calculated. The search allows one vacancy, within 5.8 Å of the guest, and at most one host atom on a wrong site, so it leaves out clusters of vacancies. This is diffusion through the perfect lattice, while in a real film grain boundaries are often much faster.", "definitions": "The migration barrier is the highest saddle of the lowest path found on which the guest can travel without end, over the defect's lowest form. The pair has to travel as a whole, so the vacancy must also get round the guest, or leave it and come back. A binding energy is positive where the two attract. The activation energies are the highest saddle over the lone guest on its site, with and without the cost of making the vacancy, and hold at low temperature while few guests are paired. But where a vacancy costs less than the binding energy, most guests on these sites are paired in equilibrium, so the one with equilibrium vacancies counts from the pair, and equals the migration barrier. Clusters aren't allowed for. A guest that prefers another sort of site has to pay that difference too. A removed host atom goes to a reservoir at either of two limits. Each is where the host meets that pure element (body-centred cubic Nb; diamond) or, if that comes first, where the other element's vacancies cost nothing. Each method has its own limits, which are named as in r²SCAN. These are outer bounds, which ignore antisites, the host's other compounds and any that the guest would form. A relaxation volume is by how much the defect would swell a free crystal, and directions are on the conventional cell's three axes.", "known_errors": "Against measurements, the main method's activation energies with equilibrium vacancies, taken at a pure element's chemical potential or midway between the two and not at these records' narrower limits, were 51% off on average (2.25 eV, and at worst 101% too high, for Mo in MoSi₂) for 10 cases in TiC, ZrC, NbC, NiAl, MoSi₂, TiSi₂, CoSi₂ and TiN, and 9 were too high. That misses our mark for the values. The other functionals erred alike. The cell's size and the search's limits explain a part. The rest, which wasn't tested, is probably that real samples are off stoichiometry, and diffuse by clusters of defects or along boundaries. So diffusion in a real film may be many decades faster. The barrier wasn't checked apart from the other terms. In tests, a final mesh 1.6 times as dense moved 9 barriers by 0.01 eV on average (0.4% of their size, and 0.03 eV at most), and 21 vacancies' formation energies by 0.03 eV on average (1.4% of their size, and 0.13 eV at most). Cells of twice the size moved 14 barriers by 0.09 eV on average (3.0% of their size, and 0.39 eV at most), and 12 vacancies' formation energies by 0.07 eV on average (2.3% of their size, and 0.29 eV at most). VASP in our DFT code's place moved 7 barriers by 0.01 eV on average (0.3% of their size, and 0.02 eV at most), and 4 vacancies' formation energies by 0.01 eV on average (0.3% of their size, and 0.02 eV at most). The search can miss a lower path or form. Of 53 routes that a test searched again, twice as hard and with other potentials, 4 ended with a saddle or a resting form over 0.1 eV lower, and 2 with one that much higher, by up to 23% of the barrier. Binding energies are less sure in proportion. The denser mesh moved 7 of them by 0.03 eV on average (9% of their size, and 0.06 eV at most), and the larger cells moved 10 by 0.04 eV (10%, and 0.14 eV at most).", "host": {"name": "NbC", "structure": "rock salt", "space_group": "Fm-3m (225)", "r²SCAN lattice constants, Å": [4.482, 4.482, 4.482], "r²SCAN bulk modulus, GPa": 311, "supercell": "128 sites, at least 12.68 Å from their images", "formation energy, eV per atom": {"r²SCAN": -0.69, "PBEsol": -0.63, "RPBE": -0.61, "optB86b-vdW": -0.65}, "r²SCAN mean Bader charges, e": {"Nb": 1.85, "C": -1.85}}, "values": {"migration barrier, eV": {"r²SCAN": 2.78, "PBEsol": 2.72, "RPBE": 2.53, "optB86b-vdW": 2.74}, "binding energy of the lowest pair, eV": {"r²SCAN": -0.01, "PBEsol": 0.01, "RPBE": 0.02, "optB86b-vdW": 0.01}, "activation energy at a fixed concentration of vacancies, eV": {"r²SCAN": 2.79, "PBEsol": 2.71, "RPBE": 2.51, "optB86b-vdW": 2.73}, "r²SCAN binding energy of a pair 5.49 Å apart, eV": -0.01, "the path's highest hop that moves the guest": {"in which": "the guest moves 2.94 Å", "its top over the lowest pair, eV": {"r²SCAN": 1.79, "PBEsol": 1.9, "RPBE": 1.67, "optB86b-vdW": 1.93}}, "directions": "That barrier is for travel in all three dimensions."}, "rates": {"about": "Each is log₁₀ of a rate in s⁻¹, as ν exp(−E/kT) with that functional's energy. ν is 15 THz, the frequency in a sine-shaped well of the limiting hop's r²SCAN height, length and mass. That leaves out the entropy and the number of equivalent hops, which can add two or more decades, and an error of 0.1 eV is 0.75 decades at 400 °C.", "one pair's passages over the highest saddle": {"100 °C": {"r²SCAN": -24.4, "PBEsol": -23.6, "RPBE": -21.0, "optB86b-vdW": -23.9}, "400 °C": {"r²SCAN": -7.6, "PBEsol": -7.2, "RPBE": -5.8, "optB86b-vdW": -7.3}, "800 °C": {"r²SCAN": 0.1, "PBEsol": 0.4, "RPBE": 1.3, "optB86b-vdW": 0.3}}}, "the lowest form, in r²SCAN": {"form": "The guest is on a site of C, 0.01 Å from its centre. Empty site: C (5.5 Å from the guest).", "guest's nearest atoms' distances, Å": {"Nb": [2.45, 2.45, 2.46, 2.46, 2.46, 2.46], "C": [3.18, 3.18, 3.18]}, "guest's Bader charge, e": -1.2, "guest's Bader volume, Å³": 17.0, "guest's moment, μB": 0.0, "relaxation volume, Å³": 11.8, "atoms around the guest (x y z from it, Å)": "Nb -2.45 0.01 -0.01; Nb 0.01 -2.45 -0.01; Nb 0.04 0.04 2.46; Nb 0.02 0.02 -2.46; Nb 0.00 2.46 -0.01; Nb 2.46 0.00 -0.01; C -2.24 0.01 2.25; C 0.01 -2.24 2.25; C -2.25 -2.25 -0.01; C -2.25 2.27 -0.01; C 2.27 -2.25 -0.01; C -2.25 0.00 -2.26; C 0.00 -2.25 -2.26; C 2.26 2.26 0.00; C 0.02 2.26 2.26; C 2.26 0.02 2.26; C 0.01 2.26 -2.26; C 2.26 0.00 -2.26"}, "the highest saddle, in r²SCAN": {"on a hop in which": "an atom of C moves 2.05 Å", "that atom's nearest atoms' distances, Å": {"Nb": [2.02, 2.06, 2.11], "Rh": [2.06], "C": [2.47]}, "guest's nearest atoms' distances, Å": {"C": [2.06], "Nb": [2.44, 2.44, 2.44, 2.48, 2.52, 2.52]}, "guest's Bader charge, e": -0.98, "guest's Bader volume, Å³": 16.1, "guest's moment, μB": 0.0, "relaxation volume, Å³": 16.7, "atoms around the guest (x y z from it, Å)": "C -1.30 1.43 0.70; Nb 2.44 -0.04 0.02; Nb 0.00 -0.05 -2.44; Nb -0.06 -0.10 2.44; Nb 0.01 -2.48 -0.01; Nb -2.51 -0.14 -0.02; Nb 0.18 2.51 -0.15; C 2.23 -0.02 2.25; C -2.27 -0.04 -2.23; C 0.02 2.25 -2.25; C 2.25 -0.04 -2.25; C 2.30 2.23 -0.01; C -0.01 -2.27 2.27; C 0.00 -2.29 -2.25; C 2.25 -2.29 0.01; C -2.27 -2.30 0.00; C -2.32 -0.12 2.33"}, "path": {"about": "Energies here are r²SCAN's with the quicker settings, over form A, which is the lowest with the final ones. These hops can be repeated without end, and each round advances the guest by 1.58 Å along [1 -1 0] on average.", "forms": {"A": {"energy, eV": 0.0, "form": "The guest is on a site of C, 0.01 Å from its centre. Empty site: C (5.5 Å from the guest)."}, "B": {"energy, eV": 0.45, "form": "The guest is on a site of C, 0.11 Å from its centre. Empty site: C (3.1 Å from the guest)."}, "C": {"energy, eV": 2.29, "form": "The guest is on a site of C, 0.02 Å from its centre. Empty or shared sites: C (3.2 Å from the guest), C (3.2 Å from the guest). An atom of C (2.1 Å from the guest) lies off the sites, 1.52 Å from an atom of C."}}, "hops": [{"from": "B", "to": "C", "in which": "an atom of C moves 2.05 Å", "top, eV": 2.81}, {"from": "C", "to": "B", "in which": "an atom of C moves 2.05 Å", "top, eV": 2.81}, {"from": "B", "to": "B", "in which": "the guest moves 2.94 Å", "top, eV": 1.82}]}, "notes_on_the_results": {"doubts": ["In PBEsol and RPBE, unlike r²SCAN, this ideal crystal would gain by forming vacancies or its elements at any chemical potentials, so they have no values at the limits. In PBEsol that may come only from a slight distortion of the perfect supercell."]}, "run_times": ["r²SCAN relaxation of the perfect supercell, in our DFT code (128 atoms): 99 s on 16 vCPUs (AMD EPYC).", "r²SCAN single points at the full cutoff, on the fine mesh with a search for lower electronic states, and on the coarse mesh, in our DFT code, 2 runs (127 to 128 atoms): 481 to 531 s each on 16 vCPUs (AMD EPYC).", "single points in PBEsol, RPBE, optB86b-vdW, in our DFT code, 2 runs (127 to 128 atoms): 107 to 114 s each on 8 vCPUs (AMD EPYC).", "relaxations of a reference crystal or molecule in each functional, in our DFT code, 8 runs (1 to 8 atoms): 4 to 13 s each on 8 vCPUs (AMD EPYC).", "a search for forms and paths with the learned potential PET-OMat-S 1.0, which only proposes structures (127 atoms): 2,167 s on 8 vCPUs (AMD EPYC).", "a stretch of the search for the lowest path, which is many r²SCAN relaxations and elastic bands, in our DFT code (127 atoms): 93 s on one H100.", "r²SCAN single points at the full cutoff, on the fine mesh with a search for lower electronic states, and on the coarse mesh, in our DFT code, 4 runs (127 to 128 atoms): 30 to 37 s each on one H100.", "single points in PBEsol, RPBE, optB86b-vdW, in our DFT code, 2 runs (127 to 128 atoms): 16 to 26 s each on one H100.", "a search for single sites' forms with the learned potential PET-OMat-S 1.0, which only proposes structures, 2 runs (127 to 128 atoms): 106 to 370 s each on 4 vCPUs (AMD EPYC).", "r²SCAN relaxations of one site, in our DFT code, 2 runs (127 to 128 atoms): 92 to 244 s each on 8 vCPUs (AMD EPYC, AMD EPYC 9755)."]}